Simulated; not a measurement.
{"formula": "(NO2)ClO4", "space_group": "C2/c", "property": "electric field gradients and quadrupole couplings", "method": {"name": "r²SCAN+rVV10", "program": "dft", "known_error": "In our tests on 74 crystals, 83 quadrupole couplings of various elements lay typically 10% from the measured ones, and within 25% four times in five, though small ones can be far off."}, "notes": ["The gradients are for atoms at rest. Vzz is the tensor's principal value of largest size. A coupling is the size of eQVzz/h, for the isotope's tabulated quadrupole moment Q (Stone, IAEA, INDC(NDS)-0833, 2021). A site's number counts its element's sites in the structure's order.", "The remaining notes are on the crystal's structure and ground state.", "In a crystal of molecules, the gap in r²SCAN+rVV10 was typically 35 to 45% narrower than by G₀W₀ in our tests."], "structure": {"cell": {"a": 8.924, "b": 6.95, "c": 7.124, "beta": 113.81}, "sites": [["N", "4e", 0, 0.1666, 0.25], ["Cl", "4e", 0, 0.6801, 0.25], ["O", "8f", 0.0539, 0.1956, 0.6249], ["O", "8f", 0.134, 0.439, 0.8803], ["O", "8f", 0.1355, 0.1664, 0.2972]], "relaxed_in": "r²SCAN+rVV10", "starting_structure": "a calculated one from the Materials Project"}, "values": {"sites": {"N": {"Vzz_1e21_V_per_m2": 0.34, "asymmetry": 0.59, "isotope": "14N", "quadrupole_coupling_size_MHz": 0.167, "highest_NQR_line_MHz": 0.15}, "Cl": {"Vzz_1e21_V_per_m2": -0.79, "asymmetry": 0.44, "Vzz_axis": "at 36° to its shortest bond (to O)", "isotope": "35Cl", "quadrupole_coupling_size_MHz": 1.56, "highest_NQR_line_MHz": 0.807}, "O1": {"Vzz_1e21_V_per_m2": 19.7, "asymmetry": 0.01, "isotope": "17O", "quadrupole_coupling_size_MHz": 12.2, "highest_NQR_line_MHz": 3.67}, "O2": {"Vzz_1e21_V_per_m2": 19.4, "asymmetry": 0.03, "isotope": "17O", "quadrupole_coupling_size_MHz": 12.0, "highest_NQR_line_MHz": 3.6}, "O3": {"Vzz_1e21_V_per_m2": 12.9, "asymmetry": 0.06, "isotope": "17O", "quadrupole_coupling_size_MHz": 8.01, "highest_NQR_line_MHz": 2.4}}}, "ground_state": {"method": "r²SCAN+rVV10", "program": "dft", "energy_above_hull_meV_per_atom": 123, "magnetic_order": "none"}, "notes_on_the_results": {"notes": ["By Löwdin's projections, Cl's p orbital along the axis of Vzz holds 1.00 electrons, and the two across it 1.01 each on average. These counts move charge from anions to cations, so they compare only between sites with like neighbours, and to about 0.03 electron. In our tests an imbalance of under 0.2 electron followed the gradient poorly."]}, "run_times": {"this_property": ["r²SCAN+rVV10 single point with electric field gradients (16 atoms, 216 k-points): 7 s on 16 vCPUs (AMD EPYC).", "r²SCAN+rVV10 single point (16 atoms, 216 k-points): 8 s on 16 vCPUs (AMD EPYC).", "Together these used 4.0 vCPU-minutes."]}}